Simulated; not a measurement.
{"formula": "CoIrAsO6", "space_group": "P-31c", "property": "magnetic ground state among collinear orders", "method": {"name": "r²SCAN+U (U = 2.3 eV on Co)", "program": "dft", "known_error": "On oxides and halides with a U in our tests, it told rightly whether a magnet has a net moment or is an antiferromagnet in 158 of 184, missed measured ordered moments by 0.3 μB on average, and gave an order to 10 of 11 that really have none. Its competing phases and elements may have used any of our builds. Put on one zero, their energies agreed within 0.13 meV per atom in nine of ten, but about one magnetic run in fifty ended in another state."}, "notes": ["The moments are spins alone, and a site's is that within a sphere whose radius is about 0.4 of its atom's shortest bond. That holds only a third to three quarters of a 4d or 5d ion's spin.", "The values with spin–orbit coupling rest on a further run, with no atom moved and the spins started along c. All the others leave it out.", "The polarisation is averaged over about 0.1 eV.", "The magnetic orders were compared without spin–orbit coupling, which is strong on Ir, and can change which is lowest."], "caution": "Some of these results are doubtful; see the notes after them.", "values": {"magnetic_order": "ferrimagnetic", "kind_of_order_is_decided_in_this_method": false, "net_moment_μB_per_formula_unit": 1.0, "magnetisation_T": 0.12, "site_moments_μB": {"Co": 2.6, "Ir": -0.72, "O": -0.11}, "spin_polarisation_at_fermi_level_percent": 100, "whole_band_gap_of_the_insulating_spin_eV": 2.93, "with_spin_orbit": {"sizes_of_spin_moments_μB": {"Co": 2.6, "Ir": 0.65}, "net_spin_moment_μB_per_formula_unit": 1.2}, "without_it_on_the_same_k_points": {"sizes_of_spin_moments_μB": {"Co": 2.6, "Ir": 0.72}, "net_spin_moment_μB_per_formula_unit": 1.0}, "list_of_orders": [{"order": "the ground state's order (spins opposed in all of the Co–Ir pairs at 3.61 Å, none of the Co–Co pairs at 4.36 Å and none of the Ir–Ir pairs at 5.22 Å)", "energy_meV_per_magnetic_atom": -15.0}, {"order": "spins opposed in half of the Co–Ir pairs at 3.61 Å, all of the Co–Co pairs at 4.36 Å and all of the Ir–Ir pairs at 5.22 Å", "energy_meV_per_magnetic_atom": -11.6}, {"order": "spins opposed in half of the Co–Ir pairs at 3.61 Å, none of the Co–Co pairs at 4.36 Å and all of the Ir–Ir pairs at 5.22 Å", "energy_meV_per_magnetic_atom": -9.9}, {"order": "parallel spins", "energy_meV_per_magnetic_atom": 0}]}, "structure": {"cell": {"a": 4.98, "c": 8.719}, "sites": [["Co", "2b", 0, 0, 0], ["Ir", "2c", "1/3", "2/3", 0.25], ["As", "2d", "2/3", "1/3", 0.25], ["O", "12i", 0.0165, 0.3623, 0.6344]], "relaxed_in": "r²SCAN+U (U = 2.3 eV on Co)", "starting_structure": "a calculated one from the Alexandria database"}, "ground_state": {"method": "r²SCAN+U", "program": "dft", "energy_above_hull_meV_per_atom": 61}, "notes_on_the_results": {"notes": ["By their coarse meshes of k-points, the list's energies can be several meV off.", "The magnetic order is undecided, since the lowest states are too close to rank with confidence. One of them has opposed spins and no net moment, and the values are for another. Spins are opposed in all of the Co–Ir pairs at 3.61 Å and in none of the Co–Co pairs at 4.36 Å.", "This is the lowest state found from ten collinear starts. The list's distances and energies, per Co or Ir atom, are from rougher runs with fewer k-points, on the structure relaxed from parallel spins. With the two compared states relaxed and with the full k-points, this state lies 17.5 meV per Co or Ir atom below parallel spins. The list leaves out further states, from −9.0 up.", "The Co and Ir ions lie on a symmetry axis and, by a rough count from the net moment, may have their d level partly filled, and no run started from a Jahn–Teller distortion that alternates from ion to ion. So r²SCAN+U could have missed a gap that needs such a distortion, or an order of the orbitals or charges.", "The electrons with a U may settle in several states, and this is the lowest that a search found in this cell.", "It is a half-metal, with its gap in the minority spin.", "The crystal comes out as a metal with its U, which suits insulators: a U favours moments, and an order of charges or orbitals that would open a gap can be missed."]}}